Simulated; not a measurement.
{"formula": "V2O4(OH)", "space_group": "C2/m", "property": "magnetic ground state among collinear orders", "method": {"name": "r²SCAN+U (U = 1 eV on V)", "program": "dft", "known_error": "On oxides and halides with a U in our tests, it told rightly whether a magnet has a net moment or is an antiferromagnet in 158 of 184, missed measured ordered moments by 0.3 μB on average, and gave an order to 10 of 11 that really have none. Its competing phases and elements may have used any of our builds. Put on one zero, their energies agreed within 0.13 meV per atom in nine of ten, but about one magnetic run in fifty ended in another state."}, "notes": ["The moments are spins alone, and a site's is that within a sphere whose radius is about 0.4 of its atom's shortest bond.", "A label such as V1 counts that element's sites, in the structure's order.", "A U can give moments to a compound with one d electron that really has none, as it does the metal SrVO₃, and VO₂, whose ions really pair."], "caution": "Some of these results are doubtful; see the notes after them.", "values": {"magnetic_order": "ferromagnetic", "kind_of_order_is_decided_in_this_method": false, "net_moment_μB_per_formula_unit": 1.0, "magnetisation_T": 0.12, "site_moments_μB": {"V1": 0.8, "O5": -0.07}, "list_of_orders": [{"order": "parallel spins", "energy_meV_per_magnetic_atom": 0}, {"order": "spins opposed in none of the V1–V1 pairs at 3.09 Å, none at 3.11 Å, none at 3.57 Å and all at 9.31 Å", "energy_meV_per_magnetic_atom": 0.0}, {"order": "spins opposed in none of the V1–V1 pairs at 3.09 Å, 1/4 at 3.11 Å, half at 3.57 Å and 3/4 at 9.31 Å", "energy_meV_per_magnetic_atom": 6.8}, {"order": "spins opposed in all of the V1–V1 pairs at 3.09 Å, none at 3.11 Å, none at 3.57 Å and none at 9.31 Å", "energy_meV_per_magnetic_atom": 7.0}, {"order": "spins opposed in none of the V1–V1 pairs at 3.09 Å, half at 3.11 Å, all at 3.57 Å and half at 9.31 Å", "energy_meV_per_magnetic_atom": 12.9}]}, "structure": {"cell": {"a": 10.189, "b": 3.574, "c": 10.361, "beta": 97.08}, "sites": [["V", "4i", 0.1469, 0, 0.0583], ["V", "4i", 0.1871, 0, 0.3851], ["O", "4i", 0.0213, 0, 0.8895], ["O", "4i", 0.0293, 0, 0.3662], ["O", "4i", 0.2335, 0, 0.23], ["O", "4i", 0.2682, 0, 0.5724], ["O", "4i", 0.3213, 0, 0.9668], ["H", "4i", 0.034, 0, 0.7969]], "relaxed_in": "r²SCAN+U (U = 1 eV on V)", "starting_structure": "a calculated one from the Alexandria database"}, "ground_state": {"method": "r²SCAN+U", "program": "dft", "energy_above_hull_meV_per_atom": 30}, "notes_on_the_results": {"notes": ["A like structure relaxes to a lower minimum, which may have another magnetic order, so the kind of order isn't decided.", "By their coarse meshes of k-points, the list's energies can be several meV off.", "Another structure of this formula, one from Alexandria in space group P-1, which starts out like the crystal and relaxes to a lower minimum, lies 6 meV per atom below the crystal.", "The magnetic order is undecided, since the lowest states are too close to rank with confidence. One of them has opposed spins and no net moment, and the values are for another. The pairs that O bridges at over 140° are V–O–V at 3.57 Å (152°).", "This is the lowest state found from 12 collinear starts. The list's distances and energies, per magnetic atom, are from rougher runs with fewer k-points, on the structure relaxed from parallel spins. With the full k-points, and relaxed only where that promised a gain, the best other state lies within 0.1 meV per magnetic atom of it. The list leaves out further states, from +7.0 up. The atoms that count as magnetic here are half of the V.", "The electrons with a U may settle in several states, and this is the lowest that a search found in this cell."]}}